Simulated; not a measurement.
{"material": "amorphous SiO₂/largely crystalline HfO₂ with an oxide layer of 75% Li and 25% Ga", "family": "dipole layers between amorphous silica and largely crystalline hafnia", "design": {"dopant": "Li", "codopant": "Ga", "share": 25}, "added_cations_1e14_per_cm2": {"Ga": 1.81, "Li": 5.44}, "method": "Learned potentials made this structure. NEP89 quenched the two films, and PET-MAD relaxed them, and then, with every mass set to 25 u, melted the middle of the stack at 5000 K, held it at 3200 K for 4.5 ps, cooled it to 1400 K in 9 ps and then to 100 K, and relaxed it. r²SCAN at 500 eV (PAW, Γ point, dipole correction) then relaxed it for up to 12 steps, towards 0.12 eV/Å. Atoms tagged 0 stayed where the potentials put them, and those tagged 2 moved as one body. The undoped stacks' and crystalline oxides' values were calculated beforehand in the DFT code, with the same PAW files. A threshold shift is the vacuum step of a blank, which is the same stack with a layer of HfO₂, less this stack's.", "check_against_measurements": "This method missed its check: for six elements, differences between mean shifts were 0.32 V off, where 0.25 was allowed and predicting no change gives 0.44. That supports a large change's direction, and not its size. The other quantities are unchecked. No measured shift was compared for Ga. No measured shift was compared for Li.", "limits": "There is no silicon channel, gate metal or fixed charge, and the layer was put at the interface by hand. The potentials have no explicit long-range electrostatics. PET-MAD's energies favour large dipoles more than r²SCAN's do, so it probably exaggerates differences between layers. The slab's free faces can set its gap. The melt's height is fixed by an assumed volume for each oxide, which the added thickness mostly repeats.", "note": "This is one small glass. Its step scatters from glass to glass by 0.6 to 1.2 V, depending on the layer, so only the mean of many is a prediction. A state's shares are as the DFT code divides it among the atoms, and another division would give other shares.", "zero_of_the_shifts": "The blank only adds HfO₂ to HfO₂, which should shift nothing, yet its vacuum step lies 0.26 ± 0.05 V from that of the stack with no layer, for an unknown cause. So the zero of these shifts is unsure by about that much, and those from the blank were mostly more negative than the measured ones.", "threshold_shift_of_all_cells_V": {"mean": -0.715, "standard_error": 0.075, "cells": 126, "mean_from_the_stack_with_no_layer": -0.449}, "r2SCAN": {"vacuum_step_hafnia_less_silica_eV": -1.8, "slab_gap_eV": 3.944, "highest_filled_state_shares": {"O": 0.94, "Si": 0.03, "Hf": 0.01, "Li": 0.02, "Ga": 0.0}, "lowest_empty_state_shares": {"O": 0.4, "Si": 0.0, "Hf": 0.58, "Li": 0.0, "Ga": 0.02}, "threshold_shift_V": 1.004, "largest_force_left_eV_per_angstrom": 0.095, "dopants": {"Ga": {"effective_coordination_number": 3.96, "oxygen_bond_angstrom": 1.847, "share_of_its_oxygens_on_Si": 0.25, "share_of_its_oxygens_on_Hf": 0.75}, "Li": {"effective_coordination_number": 2.95, "oxygen_bond_angstrom": 1.925, "share_of_its_oxygens_on_Si": 0.76, "share_of_its_oxygens_on_Hf": 0.53}}, "Si_O_Si_bridges": 39, "oxygens_on_one_Si": 19, "O_O_bonds": 0}, "structure_from_the_learned_potentials": {"cell_angstrom": [10.5, 10.5, 28.0], "elements": "O Si O O Si O O O Si O O O Si Si O O Si O O Si Si Si O O O O O O O Si Si O O Si O Si Si O Si O O O O O O O Si O O Si O Si O Si O Si O O O Si O O O Si O O Si Si O O O O O O Hf O O Hf O Hf O Hf O O Hf O O O O O O Hf O O Hf Hf O O Hf O Hf O O O O O O Hf Hf Hf O Hf O Hf Hf O Hf O O O O Hf O O O Hf Hf O O Hf O O O Hf O O Hf O O O Hf O O O O O Li Li O Li Li O Ga Ga Li O Li O", "tags": "11101001111001111000000001101101110011010000100011111010011010010000101122212222121121212211212111112211211111222112112211221221122212111222122111111111111111", "positions_angstrom": [[2.87, 7.645, 15.43], [1.669, 8.698, 15.442], [5.966, 6.165, 9.403], [5.727, 4.44, 7.535], [5.332, 1.785, 14.301], [9.86, 3.636, 6.135], [4.069, 10.345, 7.873], [8.984, 6.621, 11.08], [10.314, 2.155, 12.111], [6.91, 3.774, 9.88], [2.158, 5.472, 12.803], [3.89, 1.062, 5.531], [5.192, 7.603, 6.319], [6.81, 0.089, 9.696], [1.184, 4.72, 10.393], [3.217, 5.806, 9.4], [1.606, 6.041, 9.506], [2.062, 2.992, 5.884], [9.553, 6.292, 6.293], [6.739, 4.906, 8.692], [4.602, 10.347, 6.328], [10.162, 10.208, 6.761], [0.714, 2.523, 8.071], [4.682, 3.587, 5.447], [3.867, 2.398, 7.79], [4.266, 5.701, 14.868], [1.183, 1.094, 12.74], [0.279, 1.008, 5.963], [7.688, 1.062, 10.632], [9.843, 7.665, 10.234], [3.622, 2.554, 6.17], [2.912, 3.013, 11.749], [3.607, 9.68, 12.237], [8.532, 4.869, 15.275], [6.201, 0.14, 6.496], [4.479, 6.776, 9.163], [5.525, 4.805, 15.176], [0.291, 1.562, 10.601], [4.22, 1.172, 8.815], [3.621, 0.539, 10.225], [7.399, 4.626, 5.559], [4.439, 8.884, 5.621], [8.222, 4.952, 8.006], [5.248, 6.187, 5.524], [5.925, 9.665, 10.694], [1.017, 6.368, 8.0], [5.783, 4.693, 5.942], [9.318, 7.638, 8.628], [5.581, 3.395, 14.487], [1.859, 4.23, 11.868], [1.281, 9.244, 14.003], [4.304, 9.507, 10.818], [9.322, 1.117, 12.948], [8.778, 4.847, 6.459], [5.211, 1.532, 12.728], [7.301, 9.563, 6.998], [8.658, 9.953, 6.22], [8.923, 2.403, 8.94], [0.413, 7.873, 16.068], [10.303, 7.266, 7.384], [5.829, 1.224, 9.03], [10.142, 0.188, 8.315], [4.367, 7.405, 7.689], [8.014, 2.632, 10.256], [7.586, 9.566, 8.601], [0.325, 8.695, 6.73], [10.347, 1.604, 9.082], [0.586, 2.57, 6.456], [8.941, 3.133, 11.489], [6.732, 8.081, 6.596], [0.971, 7.322, 10.285], [4.094, 8.048, 10.151], [8.707, 9.31, 20.539], [5.208, 6.587, 20.738], [1.709, 8.062, 22.124], [3.781, 1.331, 14.769], [3.45, 1.666, 22.548], [10.455, 0.225, 21.018], [5.201, 4.058, 20.541], [10.455, 5.474, 21.025], [10.218, 2.742, 18.367], [5.21, 8.061, 22.128], [3.183, 7.804, 18.279], [1.82, 5.125, 16.854], [6.956, 0.223, 21.025], [3.37, 10.387, 18.836], [6.954, 1.663, 22.553], [6.938, 5.22, 18.927], [10.458, 9.357, 22.491], [1.706, 6.587, 20.736], [5.13, 10.237, 16.944], [8.718, 4.011, 18.52], [1.704, 1.338, 20.732], [8.253, 7.991, 16.617], [8.702, 2.81, 22.129], [1.577, 8.978, 18.519], [1.949, 9.86, 16.614], [5.268, 7.46, 16.983], [3.212, 1.182, 12.581], [1.534, 1.988, 16.897], [1.702, 2.809, 22.125], [6.961, 9.357, 22.501], [3.602, 5.144, 18.786], [9.769, 9.102, 11.024], [3.457, 6.917, 22.548], [5.082, 2.232, 16.979], [3.316, 2.616, 18.56], [5.101, 3.656, 18.475], [10.348, 9.898, 12.762], [3.518, 6.282, 16.813], [10.454, 1.662, 22.549], [3.456, 5.474, 21.023], [8.707, 6.588, 20.737], [3.391, 1.083, 17.047], [1.617, 3.804, 18.328], [8.705, 1.34, 20.736], [6.781, 1.044, 17.063], [10.359, 7.975, 18.606], [3.46, 9.359, 22.499], [10.459, 6.915, 22.552], [0.502, 3.578, 12.629], [8.715, 9.15, 18.374], [5.213, 9.308, 20.543], [5.206, 1.336, 20.739], [6.934, 10.442, 18.832], [8.709, 8.061, 22.126], [6.955, 5.473, 21.026], [10.488, 5.138, 18.947], [8.83, 0.34, 16.966], [3.455, 0.224, 21.022], [6.945, 4.105, 22.502], [1.712, 9.308, 20.538], [0.062, 10.489, 18.85], [5.202, 2.811, 22.127], [7.17, 2.718, 18.21], [8.668, 5.278, 16.902], [5.073, 8.941, 18.423], [8.696, 4.06, 20.544], [6.96, 6.913, 22.553], [1.702, 4.058, 20.542], [6.97, 6.567, 17.367], [10.448, 4.105, 22.498], [3.451, 4.108, 22.499], [9.005, 8.748, 13.716], [6.997, 5.557, 15.045], [7.002, 7.954, 18.791], [8.182, 1.844, 14.194], [9.58, 4.931, 11.478], [6.619, 1.097, 15.023], [0.146, 6.386, 17.484], [3.194, 6.657, 13.682], [8.701, 3.335, 15.103], [9.346, 7.714, 15.133], [10.428, 1.2, 17.411], [0.763, 5.063, 14.058], [5.393, 4.878, 16.848], [8.215, 7.839, 12.23], [9.523, 5.921, 14.537]]}, "structure_after_r2SCAN": {"cell_angstrom": [10.5, 10.5, 28.0], "elements": "O Si O O Si O O O Si O O O Si Si O O Si O O Si Si Si O O O O O O O Si Si O O Si O Si Si O Si O O O O O O O Si O O Si O Si O Si O Si O O O Si O O O Si O O Si Si O O O O O O Hf O O Hf O Hf O Hf O O Hf O O O O O O Hf O O Hf Hf O O Hf O Hf O O O O O O Hf Hf Hf O Hf O Hf Hf O Hf O O O O Hf O O O Hf Hf O O Hf O O O Hf O O Hf O O O Hf O O O O O Li Li O Li Li O Ga Ga Li O Li O", "tags": "11101001111001111000000001101101110011010000100011111010011010010000101122212222121121212211212111112211211111222112112211221221122212111222122111111111111111", "positions_angstrom": [[2.846, 7.56, 15.245], [1.675, 8.639, 15.266], [5.964, 6.163, 9.404], [5.727, 4.44, 7.535], [5.312, 1.741, 14.146], [9.86, 3.636, 6.135], [4.069, 10.345, 7.873], [8.975, 6.618, 11.07], [10.326, 2.156, 12.104], [6.908, 3.775, 9.883], [2.182, 5.47, 12.683], [3.89, 1.062, 5.531], [5.192, 7.603, 6.319], [6.814, 0.091, 9.692], [1.13, 4.712, 10.33], [3.211, 5.81, 9.409], [1.597, 6.05, 9.496], [2.062, 2.992, 5.884], [9.553, 6.292, 6.293], [6.739, 4.906, 8.692], [4.602, 10.347, 6.328], [10.162, 10.208, 6.761], [0.714, 2.523, 8.071], [4.682, 3.587, 5.447], [3.867, 2.398, 7.79], [4.274, 5.65, 14.666], [1.174, 1.087, 12.747], [0.279, 1.008, 5.963], [7.68, 1.068, 10.635], [9.832, 7.655, 10.218], [3.622, 2.554, 6.17], [2.89, 3.001, 11.6], [3.601, 9.653, 12.22], [8.54, 4.847, 15.103], [6.201, 0.14, 6.496], [4.479, 6.776, 9.163], [5.537, 4.765, 14.975], [0.308, 1.558, 10.597], [4.22, 1.172, 8.815], [3.606, 0.525, 10.215], [7.399, 4.626, 5.559], [4.439, 8.884, 5.621], [8.222, 4.952, 8.006], [5.248, 6.187, 5.524], [5.926, 9.662, 10.684], [1.017, 6.368, 8.0], [5.783, 4.693, 5.942], [9.318, 7.638, 8.628], [5.61, 3.343, 14.318], [1.852, 4.221, 11.775], [1.252, 9.136, 13.824], [4.314, 9.49, 10.812], [9.315, 1.117, 12.91], [8.778, 4.847, 6.459], [5.174, 1.508, 12.574], [7.301, 9.563, 6.998], [8.658, 9.953, 6.22], [8.922, 2.397, 8.939], [0.414, 7.87, 15.965], [10.303, 7.266, 7.384], [5.823, 1.223, 9.038], [10.142, 0.188, 8.315], [4.367, 7.405, 7.689], [8.016, 2.635, 10.253], [7.586, 9.566, 8.601], [0.325, 8.695, 6.73], [10.347, 1.604, 9.082], [0.586, 2.57, 6.456], [8.953, 3.135, 11.479], [6.732, 8.081, 6.596], [0.962, 7.323, 10.289], [4.104, 8.037, 10.153], [8.672, 9.199, 20.334], [5.172, 6.476, 20.534], [1.673, 7.95, 21.919], [3.77, 1.316, 14.643], [3.414, 1.554, 22.343], [10.419, 0.114, 20.813], [5.166, 3.947, 20.337], [10.419, 5.363, 20.82], [10.169, 2.651, 18.157], [5.174, 7.949, 21.924], [3.126, 7.711, 18.071], [1.788, 5.028, 16.631], [6.92, 0.112, 20.82], [3.341, 10.29, 18.648], [6.918, 1.552, 22.348], [6.896, 5.124, 18.73], [10.422, 9.245, 22.286], [1.67, 6.476, 20.531], [5.106, 10.156, 16.75], [8.684, 3.93, 18.312], [1.669, 1.226, 20.527], [8.228, 7.922, 16.446], [8.666, 2.699, 21.924], [1.526, 8.882, 18.304], [1.98, 9.806, 16.411], [5.228, 7.383, 16.802], [3.175, 1.175, 12.433], [1.496, 1.911, 16.715], [1.667, 2.698, 21.92], [6.926, 9.246, 22.296], [3.587, 5.066, 18.57], [9.726, 9.116, 10.948], [3.422, 6.806, 22.343], [5.076, 2.152, 16.811], [3.286, 2.549, 18.356], [5.087, 3.584, 18.27], [10.302, 9.89, 12.679], [3.493, 6.191, 16.616], [10.419, 1.551, 22.344], [3.42, 5.363, 20.818], [8.671, 6.476, 20.532], [3.365, 1.022, 16.858], [1.572, 3.702, 18.104], [8.669, 1.229, 20.531], [6.757, 0.958, 16.877], [10.312, 7.882, 18.467], [3.424, 9.248, 22.295], [10.424, 6.803, 22.348], [0.53, 3.579, 12.595], [8.681, 9.059, 18.181], [5.178, 9.196, 20.338], [5.17, 1.225, 20.534], [6.897, 10.349, 18.639], [8.673, 7.95, 21.921], [6.919, 5.361, 20.822], [10.463, 5.038, 18.744], [8.797, 0.25, 16.768], [3.419, 0.112, 20.817], [6.91, 3.994, 22.298], [1.676, 9.197, 20.334], [0.036, 10.406, 18.638], [5.166, 2.7, 21.923], [7.163, 2.627, 18.014], [8.645, 5.244, 16.731], [5.024, 8.862, 18.219], [8.661, 3.948, 20.34], [6.924, 6.802, 22.349], [1.667, 3.947, 20.337], [6.934, 6.504, 17.189], [10.412, 3.994, 22.294], [3.415, 3.997, 22.295], [8.966, 8.749, 13.623], [7.005, 5.522, 14.847], [6.966, 7.868, 18.613], [8.098, 1.882, 14.012], [9.628, 4.932, 11.398], [6.596, 1.034, 14.843], [0.1, 6.299, 17.313], [3.24, 6.683, 13.503], [8.711, 3.31, 14.958], [9.361, 7.682, 14.994], [10.39, 1.116, 17.199], [0.834, 5.057, 13.996], [5.391, 4.806, 16.643], [8.135, 7.841, 12.16], [9.555, 5.899, 14.4]]}, "run_times": ["melt and quench of 2 cells with the learned potential PET-MAD, 64 runs (158 atoms): 2,067 to 6,569 s each on 4 vCPUs (AMD EPYC, Intel Xeon).", "r²SCAN relaxation, 126 runs (158 atoms): 96 to 869 s each on 16 vCPUs (AMD EPYC, Intel Xeon).", "HSE06 single point, 4 runs (158 atoms): 362 to 880 s each on 16 vCPUs (AMD EPYC, Intel Xeon)."]}